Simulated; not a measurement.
{"formula": "Sr2Nb2O7", "space_group": "Cmcm", "property": "relaxed structure and formation energy", "method": {"name": "r²SCAN", "program": "dft", "known_error": "On oxides and halides in our tests, it missed measured formation enthalpies by 0.07 eV per atom and volumes by 1% on average. Its competing phases and elements may have used any of our builds. Put on one zero, their energies agreed within 0.13 meV per atom in nine of ten, but about one magnetic run in fifty ended in another state."}, "notes": ["A learned potential took the relaxation's first steps, and DFT finished it. No distortion of lower symmetry was looked for, except any that an order of spins or orbitals brings, so the crystal may be unstable against one.", "The hull is built from a list of measured and predicted phases of these elements, in the same method. Most of those were relaxed by a learned potential and then loosely by DFT, which in a few left the potential's cell as it was.", "In our tests the cohesive energies of 22 transition metals missed by 0.4 eV per atom on average, and a compound carries its elements' errors in proportion.", "A label such as Sr1 counts that element's sites, in the structure's order.", "The formation energy is relative to fcc Sr (ferromagnetic in r²SCAN, unlike the real metal; the moments lower that metal by about 8 meV per Sr atom), bcc Nb and O₂ molecules.", "The gap in r²SCAN is typically 20 to 30% too narrow, by our tests."], "structure": {"cell": {"a": 3.968, "b": 27.192, "c": 5.706}, "sites": [["Sr", "4c", 0, 0.2881, 0.25], ["Sr", "4c", 0, 0.5528, 0.25], ["Nb", "4c", 0, 0.1608, 0.25], ["Nb", "4c", 0, 0.9444, 0.25], ["O", "4a", 0, 0, 0], ["O", "4c", 0, 0.4528, 0.25], ["O", "4c", 0, 0.6504, 0.25], ["O", "8f", 0, 0.0997, 0.0071], ["O", "8f", 0, 0.2072, 0.0117]], "relaxed_in": "r²SCAN", "before_relaxation": {"source": "a guess, made by putting other elements into another crystal's structure, and relaxing or resizing it with learned potentials", "space_group": "Cmcm", "cell": {"a": 3.955, "b": 27.254, "c": 5.702}, "sites": [["Sr", "4c", 0, 0.2885, 0.25], ["Sr", "4c", 0, 0.5526, 0.25], ["Nb", "4c", 0, 0.1609, 0.25], ["Nb", "4c", 0, 0.9444, 0.25], ["O", "4a", 0, 0, 0], ["O", "4c", 0, 0.4529, 0.25], ["O", "4c", 0, 0.6505, 0.25], ["O", "8f", 0, 0.0999, 0.0071], ["O", "8f", 0, 0.2072, 0.0117]]}}, "values": {"formation_energy_eV_per_atom": -3.197, "energy_above_hull_meV_per_atom": 6, "cohesive_energy_eV_per_atom": 6.5, "band_gap_eV": 2.83, "gap_is_direct": false, "least_direct_gap_eV": 2.85, "density_g_per_cm3": 5.1, "volume_Å3_per_atom": 13.99, "magnetic_order": "none", "dimensions_of_bonding": 3, "is_polar": false, "nearest_neighbours_Å": {"Nb–O": 1.85, "Sr–O": 2.49}, "neighbours": {"Sr1": "8 O (4 at 2.49, 2 at 2.59 and 2 at 3.31 Å) [4 more O at 3.92 Å]", "Sr2": "12 O at 2.65 to 2.86 Å [SrO₁₂ cuboctahedron]", "Nb1 and Nb2": "6 O at 1.85 to 2.16 Å [NbO₆ octahedron, uneven bonds, angles 80 to 101°]", "O1": "2 Nb at 2.08 Å (180° apart) and 4 Sr at 2.83 Å", "O2": "2 Nb at 2.00 Å (167° apart) and 3 Sr (1 at 2.72 and 2 at 2.86 Å)", "O3": "2 Nb at 2.00 Å (164° apart) and 3 Sr (1 at 2.65 and 2 at 3.31 Å)", "O4": "2 Nb at 1.90 and 2.16 Å (169° apart) and 2 Sr at 2.74 Å", "O5": "1 Nb at 1.85 Å and 3 Sr (2 at 2.49 and 1 at 2.59 Å)"}, "shortest_distances_of_other_pairs_Å": {"Sr–Nb": 3.46, "Sr–Sr": 3.97, "Nb–Nb": 3.97}, "lowest_mixture_of_other_formulas": [{"formula": "Sr5Nb4O15", "space_group": "P-3c1", "share_of_atoms": 0.727, "formation_energy_eV_per_atom": -3.215, "structure_is_from": "the Materials Project"}, {"formula": "SrNb2O6", "space_group": "P2_1/c", "share_of_atoms": 0.273, "formation_energy_eV_per_atom": -3.131, "structure_is_from": "the Materials Project"}], "energy_above_that_mixture_meV_per_atom": -5}, "measured": ["Measured on Sr2Nb2O7 (phase not stated): band gap 3.9 eV (indirect, with tail to 3.4 eV, photoelectrolysis quantum efficiency).", "Measured on Sr2Nb2O7 (layered perovskite, Cmc21): band gap 3.9 eV.", "Measured on Sr2Nb2O7 ((110) layered perovskite, Cmc21): band gap 4.1 eV.", "Measured on Sr2Nb2O7 (layered perovskite, Cmc21): band gap 4.0 eV.", "Measured on Sr2Nb2O7 (Cmc21): density 5.1 g/cm³ (X-ray density).", "Measured on Sr2Nb2O7 (Cmc21): density 5.206 g/cm³ (from XRD lattice parameters).", "Measured on Sr2Nb2O7 (Cmc21): volume 13.58 Å³/atom (diffraction)."], "notes_on_the_results": {"notes": ["Through its 8 O, Sr1 shares edges with 6 Sr and 5 Nb, and corners with 4 Sr. Through its 12 O, Sr2 shares faces with 4 Sr and 8 Nb, and corners with 8 Sr. Through its 6 O, Nb1 shares faces with 2 Sr, edges with 5 Sr, and corners with 4 Nb (Nb–O–Nb 164 to 169°). Through its 6 O, Nb2 shares faces with 6 Sr, and corners with 6 Nb (Nb–O–Nb 167 to 180°).", "The crystal lies 6 meV per atom above another structure of this formula, in space group Pna2_1. That structure has a formation energy of −3.203 eV per atom and 13.8 Å³ per atom, and is listed with 88 atoms in its primitive cell. On its own mesh of k-points, that structure's gap is 3.3 eV in r²SCAN. The Materials Project or the COD lists a sample in that space group.", "The relaxed crystal is itself among the listed phases, one built by analogy with a form of Sr₂Ta₂O₇.", "No moments survive from a start with parallel spins.", "The band gap is indirect, from a point near k = (0.35, 0, 0) to Γ. The least direct gap lies at Γ. Here k is in the reciprocal axes of the conventional cell."]}, "run_times": {"relaxation_and_ground_state": ["The learned potential PET-MAD, first guess at the structure, which DFT may not use (22 atoms): 18 s on 4 vCPUs (AMD EPYC).", "r²SCAN single point (22 atoms, 40 k-points, spin-polarised): 21 s on 4 vCPUs (AMD EPYC).", "r²SCAN single point (22 atoms, 160 k-points): 10 s on 16 vCPUs (AMD EPYC).", "r²SCAN relaxation (22 atoms, 40 k-points, 6 steps): 11 s on 16 vCPUs (AMD EPYC).", "r²SCAN single point with band energies (22 atoms, 40 k-points, bands at 63 k-points): 8 s on 16 vCPUs (AMD EPYC).", "r²SCAN single point with band energies (22 atoms, 40 k-points, bands at 22 k-points): 21 s on 4 vCPUs (AMD EPYC).", "Together these used 12 vCPU-minutes."]}}